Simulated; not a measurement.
{"formula": "HfCrAl6", "space_group": "P4/mmm", "property": "Bader charges", "method": {"name": "r²SCAN, with Bader's analysis of the density", "program": "our DFT code", "known_error": "In our tests on over 100 crystals, our DFT code's and VASP's mean charges of an element differed by 0.01 e in the median, and by about 0.3 e at most, in perchlorates, where our DFT code's match a calculation with all the electrons."}, "notes": ["Sites are numbered by element in the order of the structure's list, and are given only where an element's atoms differ by 0.05 e or more.", "A Bader charge is not an oxidation state: in a salt it's usually smaller, and in an alloy it also counts how the atoms share the space.", "Our own script averages the atoms' charges, and gives any maximum of the density on a bond between two like atoms of a non-metal or metalloid to those atoms.", "Electrons between the atoms, as in an electride, count as an atom's unless the density has a maximum there.", "The values leave out spin–orbit coupling.", "The remaining notes are on the crystal's structure and ground state.", "r²SCAN puts the magnetic metals Cr, Fe and Co too low in energy beside many of their compounds, so one that has been made can seem unstable, most of all where that element is among its competing phases.", "r²SCAN can give a metal moments that are too large, or that the real one lacks, and can choose the wrong order."], "values": {"mean_charges_e": {"Hf": 0.66, "Cr": -0.05, "Al": -0.1}, "charges_of_unlike_sites_e": {"Al1": -0.21, "Al2": -0.15, "Al3": -0.06}, "mean_basin_volumes_Å3": {"Hf": 17.1, "Cr": 15.0, "Al": 15.8}}, "structure": {"cell": {"a": 3.987, "c": 7.986}, "sites": [["Hf", "1a", 0, 0, 0], ["Cr", "1b", 0, 0, 0.5], ["Al", "1c", 0.5, 0.5, 0], ["Al", "1d", 0.5, 0.5, 0.5], ["Al", "4i", 0, 0.5, 0.2629]], "relaxed_in": "r²SCAN", "starting_structure": "a calculated one from the Alexandria database"}, "ground_state": {"method": "r²SCAN", "program": "our DFT code", "energy_above_hull_meV_per_atom": 41, "magnetic_order": "ferromagnetic"}, "run_times": {"this_property": ["Our DFT code, r²SCAN single point with Bader charges (8 atoms, 648 k-points, spin-polarised): 64 s on 4 vCPUs (Intel Xeon)."]}}